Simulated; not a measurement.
{"property": "hyperfine couplings of a paramagnetic defect, as ESR and ENDOR would see them", "host": "wurtzite AlN", "formula": "AlN", "defect": "Hf on a site of Al next to Hf on a site of Al", "symbol": "Hf_Al–Hf_Al", "charge": 1, "spin_S": "1/2", "method": "Every coupling is calculated by DFT, and not measured, in the plane-wave PAW program VASP 6.6.1 (a patched build), with the tensors as in Szász, Hornos, Marsman and Gali (Phys. Rev. B 88, 075202). Each is under its method's name: the screened hybrid HSE06; DD-PBE0, an unscreened hybrid with a share of 1/ε∞ = 0.236 of exact exchange (with ε∞ from r²SCAN in our DFT code); the meta-GGA r²SCAN; or the GGA PBEsol. With less exact exchange a trapped carrier tends to spread further. The cell has 160 sites, on r²SCAN's lattice from our DFT code, with the Γ point alone, a cutoff of 400 eV and the PAW files Al_GW, Hf_sv and N. The starting structure and the spin came from an earlier search over sites, shapes and spins, in r²SCAN and HSE06 in our DFT code. HSE06 relaxed it at that spin, aiming at forces under 0.05 eV/Å. Each method was then made self-consistent at that one structure and spin, from HSE06's orbitals. To show the one k-point's error, which is probably smaller in the hybrids, PBEsol was also run on a 2×2×2 Monkhorst–Pack mesh. The contact term includes VASP's perturbative term for the core's polarisation at N, which VASP finds with a GGA's potential in every method. It leaves out the frozen core's polarisation at Al and Hf. No quadrupole coupling is given for Hf, as the field gradient there depends too much on the PAW file or on spin–orbit coupling. The calculation is scalar-relativistic, with no spin–orbit coupling, and so has no g shift and no orbital term. It has no vibrations either. Nuclear spins, moments and abundances are from EasySpin's table, after Stone (IAEA INDC(NDS)-0658 and 0650).", "lab_check": "Couplings of a host's own d metal, or of a guest like it, with spin in its d shell are hardly checked, and may be as poor as those of other transition metals. For transition-metal guests' own nuclei, the method missed its check against 28 measured couplings: HSE06's median error in a coupling's size was 39%, with 8 within 30%. DD-PBE0's was 39%, r²SCAN's 51% and PBEsol's 48%. Even the 16 d³ and d⁵ ions of V to Fe, which have little orbital moment, were all too small in size in HSE06, by 30 to 57%. The 5 d⁷ and d⁸ ions of Co, Ni and Cu, whose orbital term is left out, were all too large, by 15 to 216%. For nuclei other than transition-metal guests' own, the method passed its check against 73 measured couplings of 45 centres: HSE06's median error in a coupling's size was 7%, with 65 within 30%. DD-PBE0's was 7%, r²SCAN's 10% and PBEsol's 19%. HSE06's median error in 16 measured quadrupole couplings' sizes was 8%, and 58 of 71 centres had the point group of their source's model. Signs weren't checked, and many of the measured values were read from abstracts or from others' tables. Another 8 measured centres have no finished calculation.", "known_error": "In tests in HSE06 on a few centres, the largest coupling of the atom with the most spin changed by up to 7% in a cell twice as large (5 centres, in SiC, AlN, Si₃N₄ and HfO₂), by up to 3% with a higher cutoff and finer grids (9 centres), and by under 1% when relaxed further (10). In the first two of those tests, weaker couplings changed by up to 11% and 6%. All of those were at the Γ point. For five more centres in smaller cells of InGaZnO₄, In₂O₃ and ZnO, three of them at a mean-value point, the higher cutoff and finer grids changed none by over 4%. In narrower gaps the spin reaches further, and the errors are larger: for Se⁺ in Si, in PBEsol, 512 sites on a mesh changed the nearest Si's coupling by about 20%, and a weaker one by over a factor of two. Each PAW file was tested on a few small radicals or free ions, against all-electron X2C in PySCF in the same functional, with the coupling's operator by our own code. Each isotope below has VASP's error in a for the worst test with s-like spin, and for the worst with pure p or d spin, whose a comes from polarisation alone, where there was such a test. Those errors are percentages of the all-electron HSE06 value, and a positive one lies on the side away from zero. With p or d spin, much of r²SCAN's and PBEsol's difference from HSE06 in a is this error in the core's treatment, so b and the atoms' spins compare the functionals more fairly. The field gradients weren't tested in that way. Quadrupole couplings of B, Zn, Ga, Ge and In may be somewhat off. Searching 61 defects again, with three times the random moves, found a lower state at 7 of their 183 stable charges (4%).", "definitions": "Couplings are for H = S·A·I, with the state's whole spin S, and include the sign of the isotope's magnetic moment. The isotropic part a is the contact term. The axial part b is half of the dipolar principal value of largest size, so an axial tensor has a + 2b along its axis and a − b across it. At g = 2, 28.0 MHz splits a line by 1 mT. Vzz is the electric field gradient's principal value of largest size, and η is |Vxx − Vyy|/|Vzz|. In the methods other than HSE06, b and Vzz are from the principal values whose axes lie nearest to HSE06's. An atom's spin is the net spin, in electrons, of all the space that is nearer to it than to any other atom, so a vacancy's is shared among its neighbours. The parts by angular momentum are those within its PAW sphere, which misses much of a diffuse orbital and can take in some of a neighbour's. Places are in Å from the defect's middle. They and the axes are in the Cartesian frame of the primitive cell below. A small v is a vacancy.", "notes": ["Spin lies in the d shell of Hf. Except in high-spin d⁵ and octahedral d³, the missing orbital term can change its couplings by up to a factor of three, or even their sign.", "The quadrupole coupling of Al may be somewhat too small, through its PAW file."], "structure_in_HSE06": {"in_words": "One Hf lies on a 4-fold site of Al, with 4 N at 2.03 to 2.08 Å. One Hf lies on a 4-fold site of Al, with 4 N at 2.03 to 2.08 Å. Those two atoms are 3.04 Å apart.", "atoms_as_element_x_y_z_spin": ["Hf -0.76 1.32 0.00 0.28", "Hf 0.76 -1.32 0.00 0.28", "N 2.46 -0.42 -0.64 0.03", "N 0.87 2.34 -0.64 0.03", "N -1.01 -0.59 -0.72 0.07", "N -0.84 1.34 2.05 0.03", "N 0.74 -1.39 2.05 0.03", "N -2.50 2.28 -0.60 0.03", "N 0.72 -3.31 -0.60 0.03"]}, "spin_on_all_atoms_by_element": {"HSE06": {"Al": 0.15, "Hf": 0.55, "N": 0.3}, "DD-PBE0": {"Al": 0.15, "Hf": 0.55, "N": 0.3}, "r²SCAN": {"Al": 0.15, "Hf": 0.54, "N": 0.32}, "PBEsol": {"Al": 0.17, "Hf": 0.51, "N": 0.32}, "PBEsol on the mesh": {"Al": 0.16, "Hf": 0.52, "N": 0.32}}, "isotopes": {"¹⁷⁷Hf": {"I": "7/2", "γ/2π_MHz/T": 1.728, "Q_barn": 3.37, "natural_abundance_percent": 18.6, "tests_on_radicals": {"with pure d spin": "none", "with s-like spin": {"all_electron_a_in_HSE06_MHz": 511, "VASP's_error_percent": {"HSE06": 10, "r²SCAN": 10, "PBEsol": 12}}, "VASP's_error_in_b_in_HSE06_percent": -7}}, "²⁷Al": {"I": "5/2", "γ/2π_MHz/T": 11.103, "Q_barn": 0.1466, "natural_abundance_percent": 100.0, "tests_on_radicals": {"with s-like spin": {"all_electron_a_in_HSE06_MHz": 640, "VASP's_error_percent": {"HSE06": -1, "r²SCAN": -5, "PBEsol": 0}}, "with pure p spin": {"all_electron_a_in_HSE06_MHz": -118, "VASP's_error_percent": {"HSE06": 4, "r²SCAN": 11, "PBEsol": -4}}, "VASP's_error_in_b_in_HSE06_percent": 0}}, "¹⁴N": {"I": "1", "γ/2π_MHz/T": 3.078, "Q_barn": 0.02044, "natural_abundance_percent": 99.632, "tests_on_radicals": {"with s-like spin": {"all_electron_a_in_HSE06_MHz": 127, "VASP's_error_percent": {"HSE06": 2, "r²SCAN": 13, "PBEsol": 5}}, "with pure p spin": {"all_electron_a_in_HSE06_MHz": 26.2, "VASP's_error_percent": {"HSE06": 6, "r²SCAN": 67, "PBEsol": 22}}, "VASP's_error_in_b_in_HSE06_percent": 3}}}, "about_the_shells": "No symmetry was imposed on the runs. The approximate point group has those of the crystal's operations that keep the nearby atoms within 0.07 Å (0.2 Å in a flexible network, if its bonds match), and the main spins and their couplings within 15%, in HSE06 or on a mesh if one was run. Spins and tensors are averaged over it, since the supercell and its k-point often have less symmetry than the defect. Where they split like nuclei by more than that, the group found is too low. A shell is the nuclei of one element that lie about as far from the defect's middle and whose principal values match within about 5% of the largest, by symmetry or by chance. Its values are their mean, and its place, neighbours and axis are those of one of them. Only the defect's own atoms, those with the most spin and the most strongly coupled are given, and none that lies nearly as close to the defect's image in the next cell. The values are for one frozen structure, whose spin can be gathered on fewer atoms than ESR finds. A real centre that hops or tunnels between like distortions shows their average, and one on another of the host's sites may differ.", "approximate_point_group": "Cs", "shells": [{"nucleus": "¹⁷⁷Hf", "count": 2, "role": "the defect's own and the one with the most spin in HSE06", "place_Å": "-0.76 1.32 0.00", "neighbours": "4 N at 2.03 to 2.08 Å", "spin_on_each_atom": {"HSE06": 0.275, "DD-PBE0": 0.274, "r²SCAN": 0.269, "PBEsol": 0.256, "PBEsol on the mesh": 0.261}, "spin_in_its_sphere_in_HSE06": {"s": 0.002, "p": 0.014, "d": 0.146}, "isotropic_a_MHz": {"HSE06": 45.8, "DD-PBE0": 45.6, "r²SCAN": 52.6, "PBEsol": 43.3}, "axial_b_MHz": {"HSE06": 24.8, "DD-PBE0": 25.0, "r²SCAN": 24.6, "PBEsol": 23.7, "PBEsol on the mesh": 24.4}, "principal_values_in_HSE06_MHz": [95.5, 25.4, 16.5], "axis_of_b_in_HSE06": "0.85 -0.44 0.27"}, {"nucleus": "²⁷Al", "count": 2, "place_Å": "3.91 -1.38 0.03", "from_the_nearest_atom_with_the_most_spin_Å": 3.15, "neighbours": "4 N at 1.86 to 1.90 Å", "spin_on_each_atom": {"HSE06": 0.005, "DD-PBE0": 0.005, "r²SCAN": 0.005, "PBEsol": 0.005, "PBEsol on the mesh": 0.005}, "spin_in_its_sphere_in_HSE06": {"s": 0.002, "p": 0.002, "d": 0.001}, "isotropic_a_MHz": {"PBEsol": 19.3, "PBEsol on the mesh": 15.0}, "axial_b_MHz": {"HSE06": 0.87, "DD-PBE0": 0.88, "r²SCAN": 0.89, "PBEsol": 0.83, "PBEsol on the mesh": 0.84}, "principal_values_in_HSE06_MHz": [17.6, 15.1, 14.9], "axis_of_b_in_HSE06": "0.80 -0.34 0.49", "quadrupole_coupling_eQVzz/h_MHz": {"HSE06": -3.65, "DD-PBE0": -3.65, "r²SCAN": -3.56, "PBEsol": -3.61, "PBEsol on the mesh": -3.53}, "η_in_HSE06": 0.17}, {"nucleus": "²⁷Al", "count": 2, "place_Å": "-2.42 2.24 2.57", "from_the_nearest_atom_with_the_most_spin_Å": 3.19, "neighbours": "4 N at 1.88 to 1.89 Å", "spin_on_each_atom": {"HSE06": 0.004, "DD-PBE0": 0.004, "r²SCAN": 0.004, "PBEsol": 0.005, "PBEsol on the mesh": 0.004}, "spin_in_its_sphere_in_HSE06": {"s": 0.002, "p": 0.002}, "isotropic_a_MHz": {"HSE06": 13.9, "DD-PBE0": 14.1, "r²SCAN": 14.8, "PBEsol": 16.4, "PBEsol on the mesh": 14.2}, "axial_b_MHz": {"HSE06": 0.81, "DD-PBE0": 0.82, "r²SCAN": 0.86, "PBEsol": 0.77, "PBEsol on the mesh": 0.82}, "principal_values_in_HSE06_MHz": [15.6, 13.2, 13.0], "axis_of_b_in_HSE06": "0.89 -0.32 -0.33", "quadrupole_coupling_eQVzz/h_MHz": {"HSE06": 2.56, "DD-PBE0": 2.57, "r²SCAN": 2.47, "PBEsol": 2.58, "PBEsol on the mesh": 2.54}, "η_in_HSE06": 0.08}, {"nucleus": "²⁷Al", "count": 1, "place_Å": "-2.48 -1.44 0.02", "from_the_nearest_atom_with_the_most_spin_Å": 3.24, "neighbours": "4 N at 1.85 to 1.90 Å", "spin_on_each_atom": {"HSE06": 0.007, "DD-PBE0": 0.007, "r²SCAN": 0.007, "PBEsol": 0.008, "PBEsol on the mesh": 0.008}, "spin_in_its_sphere_in_HSE06": {"s": 0.001, "p": 0.002, "d": 0.001}, "isotropic_a_MHz": {"PBEsol": 15.8, "PBEsol on the mesh": 11.4}, "axial_b_MHz": {"HSE06": 0.94, "DD-PBE0": 0.95, "r²SCAN": 0.94, "PBEsol": 0.95, "PBEsol on the mesh": 0.99}, "principal_values_in_HSE06_MHz": [15.0, 12.5, 12.0], "axis_of_b_in_HSE06": "-0.48 -0.28 0.83", "quadrupole_coupling_eQVzz/h_MHz": {"HSE06": -3.71, "DD-PBE0": -3.72, "r²SCAN": -3.62, "PBEsol": -3.65, "PBEsol on the mesh": -3.62}, "η_in_HSE06": 0.31}, {"nucleus": "²⁷Al", "count": 1, "place_Å": "3.85 2.22 2.53", "from_the_nearest_atom_with_the_most_spin_Å": 5.34, "neighbours": "4 N at 1.88 to 1.90 Å", "spin_on_each_atom": {"HSE06": 0.004, "DD-PBE0": 0.004, "r²SCAN": 0.004, "PBEsol": 0.004, "PBEsol on the mesh": 0.004}, "spin_in_its_sphere_in_HSE06": {"s": 0.001, "p": 0.001}, "isotropic_a_MHz": {"HSE06": 12.0, "DD-PBE0": 12.2, "PBEsol": 14.3, "PBEsol on the mesh": 12.1}, "axial_b_MHz": {"HSE06": 0.75, "DD-PBE0": 0.76, "r²SCAN": 0.82, "PBEsol": 0.7, "PBEsol on the mesh": 0.75}, "principal_values_in_HSE06_MHz": [13.5, 11.3, 11.3], "axis_of_b_in_HSE06": "0.85 0.49 0.17", "quadrupole_coupling_eQVzz/h_MHz": {"HSE06": 1.65, "DD-PBE0": 1.65, "r²SCAN": 1.63, "PBEsol": 1.61, "PBEsol on the mesh": 1.56}, "η_in_HSE06": 0.44}, {"nucleus": "²⁷Al", "count": 1, "place_Å": "2.32 1.34 0.04", "from_the_nearest_atom_with_the_most_spin_Å": 3.08, "neighbours": "4 N at 1.87 to 1.91 Å", "spin_on_each_atom": {"HSE06": 0.077, "DD-PBE0": 0.078, "r²SCAN": 0.077, "PBEsol": 0.074, "PBEsol on the mesh": 0.075}, "spin_in_its_sphere_in_HSE06": {"s": -0.001, "p": 0.006, "d": 0.009}, "isotropic_a_MHz": {"HSE06": -7.34, "DD-PBE0": -6.87, "r²SCAN": -6.59, "PBEsol": 2.08, "PBEsol on the mesh": 0.09}, "axial_b_MHz": {"HSE06": 3.9, "DD-PBE0": 3.93, "r²SCAN": 3.97, "PBEsol": 3.99, "PBEsol on the mesh": 4.3}, "principal_values_in_HSE06_MHz": [-11.3, -11.2, 0.45], "axis_of_b_in_HSE06": "0.84 0.48 -0.26", "quadrupole_coupling_eQVzz/h_MHz": {"HSE06": -3.11, "DD-PBE0": -3.13, "r²SCAN": -3.19, "PBEsol": -3.28, "PBEsol on the mesh": -3.34}, "η_in_HSE06": 0.46}, {"nucleus": "¹⁴N", "count": 2, "place_Å": "-2.50 2.28 -0.60", "from_the_nearest_atom_with_the_most_spin_Å": 2.08, "neighbours": "3 Al at 1.88 to 1.89 Å and 1 Hf at 2.08 Å", "spin_on_each_atom": {"HSE06": 0.03, "DD-PBE0": 0.03, "r²SCAN": 0.033, "PBEsol": 0.033, "PBEsol on the mesh": 0.033}, "spin_in_its_sphere_in_HSE06": {"s": 0.003, "p": 0.015}, "isotropic_a_MHz": {"HSE06": 7.68, "DD-PBE0": 7.67, "r²SCAN": 9.19, "PBEsol": 7.68, "PBEsol on the mesh": 6.11}, "core's_part_of_a_in_HSE06_MHz": -1.1, "axial_b_MHz": {"HSE06": 1.46, "DD-PBE0": 1.47, "r²SCAN": 1.59, "PBEsol": 1.48, "PBEsol on the mesh": 1.5}, "principal_values_in_HSE06_MHz": [10.6, 6.26, 6.17], "axis_of_b_in_HSE06": "0.94 -0.10 0.33", "quadrupole_coupling_eQVzz/h_MHz": {"HSE06": -0.94, "DD-PBE0": -0.94, "r²SCAN": -0.93, "PBEsol": -0.87, "PBEsol on the mesh": -0.89}, "η_in_HSE06": 0.04}, {"nucleus": "¹⁴N", "count": 1, "place_Å": "-1.01 -0.59 -0.72", "from_the_nearest_atom_with_the_most_spin_Å": 2.05, "neighbours": "2 Al at 1.85 to 1.87 Å and 2 Hf at 2.05 Å", "spin_on_each_atom": {"HSE06": 0.068, "DD-PBE0": 0.069, "r²SCAN": 0.068, "PBEsol": 0.071, "PBEsol on the mesh": 0.071}, "spin_in_its_sphere_in_HSE06": {"p": 0.017}, "isotropic_a_MHz": {"HSE06": 0.82, "DD-PBE0": 0.84, "r²SCAN": 3.43, "PBEsol": 0.67, "PBEsol on the mesh": -0.32}, "core's_part_of_a_in_HSE06_MHz": -1.43, "axial_b_MHz": {"HSE06": 2.55, "DD-PBE0": 2.55, "r²SCAN": 2.56, "PBEsol": 2.38, "PBEsol on the mesh": 2.38}, "principal_values_in_HSE06_MHz": [5.91, -1.73, -1.71], "axis_of_b_in_HSE06": "0.75 0.43 0.50", "quadrupole_coupling_eQVzz/h_MHz": {"HSE06": 0.92, "DD-PBE0": 0.92, "r²SCAN": 0.89, "PBEsol": 0.88, "PBEsol on the mesh": 0.89}, "η_in_HSE06": 0.0}], "agreement_between_methods": {"about": "Each is against HSE06. The overlap is 1 − Σ|s − s′|/Σ(|s| + |s′|) over all atoms, and is 1 where their spins are the same. The counts and the mean are over the shells above that have a principal value of 5 MHz or more in HSE06, and the mean is of the changes' sizes, in the principal value whose axis lies nearest to that of HSE06's largest. DD-PBE0 has nearly HSE06's share of exact exchange in this host, so their agreement is little test.", "DD-PBE0": {"overlap_of_the_atoms'_spins": 1.0, "shells_with_the_same_sign_of_a": "8 of 8", "same_strongest_shell": true, "mean_change_in_the_largest_principal_value_percent": 1}, "r²SCAN": {"overlap_of_the_atoms'_spins": 0.98, "shells_with_the_same_sign_of_a": "8 of 8", "same_strongest_shell": true, "mean_change_in_the_largest_principal_value_percent": 12}, "PBEsol": {"overlap_of_the_atoms'_spins": 0.96, "shells_with_the_same_sign_of_a": "7 of 8", "same_strongest_shell": true, "mean_change_in_the_largest_principal_value_percent": 21}}, "host_crystal": {"space_group": "P6_3mc", "primitive_cell_Å": ["3.1071 0.0000 0.0000", "-1.5536 2.6908 0.0000", "0.0000 0.0000 4.9789"], "supercell_matrix": [[-4, 0, 0], [1, -2, 2], [2, 5, 0]], "nearest_image_Å": 12.4}, "run_times": ["a rough start in PBEsol or PBEsol+U, an HSE06 relaxation, and the couplings in HSE06 and then in the three other methods, and in PBEsol on a mesh, in VASP (160 atoms): 3,342 s on 16 vCPUs (AMD EPYC)."]}